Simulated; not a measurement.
{"formula": "Rb2NaHoF6", "space_group": "I4/m", "property": "infrared spectrum", "method": {"name": "r²SCAN, from the harmonic vibrations at Γ and the Born charges", "program": "our DFT code", "known_error": "In our tests of r²SCAN on 200 measured infrared and Raman lines of 41 crystals, half of the frequencies were within 1.6% and nine in ten within 7%, soft ones worst, but no intensity was compared with a measurement; none of those tests used our PAW files with 4f in the core."}, "notes": ["By symmetry, the optical modes are 3Ag + 3Bg + 3Eg, seen in Raman spectra alone; 4Au + 5Eu, seen in infrared spectra alone; and Bu, seen in neither.", "Only a few kinds of bond are examined in naming a mode's motion, so it may also stretch others.", "The lines are at their harmonic, transverse frequencies. Stability away from Γ wasn't calculated. Intensities are areas, averaged over directions and for a mole of the formula as it's written. A relative one has the largest as 100, and is null where symmetry forbids the line. Brackets give the direction of the field that is absorbed. Only the main shares of the kinetic energy are given.", "The remaining notes are on the crystal's structure and ground state.", "Ho is calculated as trivalent, with its 4f electrons held in the core, so their moment and levels are left out. Its PAW file is pslibrary's, regenerated with an added f projector that was set by agreement with VASP.", "The gap in r²SCAN is usually too narrow, but the 4f levels that are left out, above all Pr's and Tb's, can really lie inside a wide gap, and make the real one narrower still."], "caution": "Some of these results are doubtful; see the notes after them.", "values": {"infrared_active_lines": 9, "strongest_line_cm-1": 407, "its_intensity_km_per_mol": 575, "total_intensity_km_per_mol": 1759, "highest_polar_longitudinal_frequency_cm-1": 468, "lines": [{"frequency_cm-1": 26, "symmetry": "Eg", "relative_intensity": null, "raman_active": true, "kinetic_energy": "F 97%", "motion": "turns HoF₆ groups"}, {"frequency_cm-1": 57, "symmetry": "Ag", "relative_intensity": null, "raman_active": true, "kinetic_energy": "F 100%", "motion": "turns HoF₆ groups"}, {"frequency_cm-1": 73, "symmetry": "Eg", "relative_intensity": null, "raman_active": true, "kinetic_energy": "Rb 96%"}, {"frequency_cm-1": 77, "symmetry": "Eu (⊥ c)", "relative_intensity": 29, "raman_active": false, "kinetic_energy": "Rb 62%, F 22%, Ho 15%"}, {"frequency_cm-1": 78, "symmetry": "Bg", "relative_intensity": null, "raman_active": true, "kinetic_energy": "Rb 99%"}, {"frequency_cm-1": 86, "symmetry": "Au (∥ c)", "relative_intensity": 13, "raman_active": false, "kinetic_energy": "Rb 63%, F 18%, Ho 17%"}, {"frequency_cm-1": 111, "symmetry": "Eu (⊥ c)", "relative_intensity": 0, "raman_active": false, "kinetic_energy": "F 99%", "motion": "bends HoF₆ groups"}, {"frequency_cm-1": 118, "symmetry": "Bu", "relative_intensity": null, "raman_active": false, "kinetic_energy": "F 100%", "motion": "bends HoF₆ groups"}, {"frequency_cm-1": 158, "symmetry": "Eu (⊥ c)", "relative_intensity": 63, "raman_active": false, "kinetic_energy": "F 67%, Ho 31%", "motion": "bends HoF₆ groups"}, {"frequency_cm-1": 160, "symmetry": "Au (∥ c)", "relative_intensity": 35, "raman_active": false, "kinetic_energy": "F 70%, Ho 29%", "motion": "bends HoF₆ groups"}, {"frequency_cm-1": 205, "symmetry": "Eg", "relative_intensity": null, "raman_active": true, "kinetic_energy": "F 99%", "motion": "bends HoF₆ groups"}, {"frequency_cm-1": 208, "symmetry": "Bg", "relative_intensity": null, "raman_active": true, "kinetic_energy": "F 99%", "motion": "bends HoF₆ groups"}, {"frequency_cm-1": 227, "symmetry": "Au (∥ c)", "relative_intensity": 6, "raman_active": false, "kinetic_energy": "Na 92%"}, {"frequency_cm-1": 231, "symmetry": "Eu (⊥ c)", "relative_intensity": 12, "raman_active": false, "kinetic_energy": "Na 91%"}, {"frequency_cm-1": 407, "symmetry": "Au (∥ c)", "relative_intensity": 49, "raman_active": false, "kinetic_energy": "F 88%", "motion": "stretches Ho–F antisymmetrically"}, {"frequency_cm-1": 407, "symmetry": "Eu (⊥ c)", "relative_intensity": 100, "raman_active": false, "kinetic_energy": "F 88%", "motion": "stretches Ho–F antisymmetrically"}, {"frequency_cm-1": 409, "symmetry": "Ag", "relative_intensity": null, "raman_active": true, "kinetic_energy": "F 100%", "motion": "stretches Ho–F antisymmetrically"}, {"frequency_cm-1": 410, "symmetry": "Bg", "relative_intensity": null, "raman_active": true, "kinetic_energy": "F 100%", "motion": "stretches Ho–F antisymmetrically"}, {"frequency_cm-1": 505, "symmetry": "Ag", "relative_intensity": null, "raman_active": true, "kinetic_energy": "F 100%", "motion": "stretches Ho–F symmetrically"}]}, "structure": {"cell": {"a": 6.21, "c": 8.842}, "sites": [["Rb", "4d", 0, 0.5, 0.25], ["Na", "2a", 0, 0, 0], ["Ho", "2b", 0, 0, 0.5], ["F", "4e", 0, 0, 0.2569], ["F", "8h", 0.2311, 0.2824, 0]], "relaxed_in": "r²SCAN", "starting_structure": "a calculated one from the Materials Project"}, "ground_state": {"method": "r²SCAN", "program": "our DFT code", "energy_above_hull_meV_per_atom": 0, "magnetic_order_without_4f_moments": "none"}, "notes_on_the_results": {"notes": ["The Born charges, as means over directions and each element's atoms, are 1.21 for Rb, 1.13 for Na, 3.36 for Ho and −1.15 for F. A line's dipole needn't follow from the mean Born charges, since their principal values run from −1.56 to −0.94 for F.", "The lowest vibration at Γ, at 26 cm⁻¹, is too near zero to tell whether the crystal would distort."]}, "run_times": {"this_property": ["Our DFT code, r²SCAN DFPT Γ-point phonons, permittivity and Born charges with their ground state (10 atoms, 4×4×4 k-mesh): 1.8 min on 16 vCPUs (AMD EPYC)."]}}